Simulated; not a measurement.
{"formula": "Tl3CeSc2S6", "space_group": "C2/m", "property": "orbital make-up of the electronic states", "method": {"name": "r²SCAN+rVV10, with Löwdin's projections of the states", "program": "our DFT code", "known_error": "In our tests on 61 crystals, our DFT code and VASP agreed within 0.05 eV on a centre and 1 point on a share nine times in ten, but another choice of orbitals often changes a share by 10 to 60% of itself, and typically moves a centre by 0.1 eV, or by 0.3 for an early metal's d and 0.7 for a metal's p."}, "notes": ["Our DFT code projects the states on free atoms' orbitals, made orthogonal by Löwdin's method, and our own script averages over energy, so counts and shares are approximate.", "A shell's centre is the mean energy of the middle 80% of its filled states, over all its element's atoms, and its marks are the means around their 10% and 90% points. Its count includes its share of the bonds, so a formally empty shell has one too.", "Energies are from the valence-band top, and states are counted down to −12 eV, or −17 for Tl 6s, Tl 6p, Ce 5d, Sc 3d and S 3p. A shell may have gaps between its marks, so its centre is a mean and needn't be a level. Weight in a distant band can pull a mark far out, and the centre too.", "The shares of the highest filled and the lowest empty state are means over any states that are degenerate with them. Those within 0.3 eV can differ, since a flatter band nearby can outweigh that state.", "The rest of the states lies in shells that aren't named, such as most elements' outer s, or in no orbital, as between the atoms. Most metals' empty p shells aren't projected on, so their neighbours' counts and shares take in part of that weight.", "The d shells of Ce and Sc are wide enough to take in part of the neighbours' states, so their weight in the filled states can be too high.", "These states are calculated without spin–orbit coupling, which would split Ce 4f and Tl 6p.", "The remaining notes are on the crystal's structure and ground state.", "r²SCAN leaves the 4f electron of trivalent Ce at the Fermi level, which can make an insulator a metal. A partly filled 4f shell has several states in r²SCAN, and a calculation can end in one that is up to 0.1 eV per atom above the lowest.", "Beside the open 4f shell of trivalent Ce, Eu or Yb, the gap in r²SCAN+rVV10 usually opens at the 4f levels, and was 4 to 8 times too narrow in our tests on five oxides.", "With spin–orbit coupling a gap in r²SCAN+rVV10 is usually too narrow, so it needn't be nearer the real one than the gap without.", "r²SCAN+rVV10 can choose the wrong magnetic order, or give one to a crystal that really has none."], "caution": "The crystal's structure or ground state is in some doubt; see the notes after the results.", "structure": {"cell": {"a": 6.793, "b": 11.73, "c": 7.744, "beta": 106.91}, "sites": [["Tl", "2a", 0, 0, 0], ["Tl", "4g", 0, 0.3384, 0], ["Ce", "2d", 0, 0.5, 0.5], ["Sc", "4h", 0, 0.1666, 0.5], ["S", "4i", 0.2066, 0, 0.6913], ["S", "8j", 0.2443, 0.3213, 0.6971]], "relaxed_in": "r²SCAN+rVV10", "starting_structure": "a calculated one from the Alexandria database"}, "values": {"filled_shells": {"Tl 6s": {"electrons_per_atom": 1.9, "centre_eV": -5.59, "lower_mark_eV": -7.3, "upper_mark_eV": -2.2}, "Tl 6p": {"electrons_per_atom": 0.9, "centre_eV": null, "lower_mark_eV": null, "upper_mark_eV": -3.0}, "Ce 5d": {"electrons_per_atom": 1.8, "centre_eV": null, "lower_mark_eV": null, "upper_mark_eV": -2.6}, "Ce 4f": {"electrons_per_atom": 1.2, "centre_eV": -0.33, "lower_mark_eV": -2.7, "upper_mark_eV": 0.0}, "Sc 3d": {"electrons_per_atom": 1.6, "centre_eV": null, "lower_mark_eV": null, "upper_mark_eV": -2.5}, "S 3p": {"electrons_per_atom": 4.7, "centre_eV": -3.52, "lower_mark_eV": -5.3, "upper_mark_eV": -2.3}}, "shares_within_0.3_eV_of_the_valence_band_top_percent": {"Ce 4f": 98, "Tl 6p": 1}, "shares_within_0.3_eV_of_the_conduction_band_bottom_percent": {"Sc 3d": 30, "Tl 6p": 25, "Ce 4f": 20, "Ce 5d": 8, "S 3p": 8, "Tl 6s": 1, "the rest": 8}, "shares_of_the_highest_filled_state_percent": {"Ce 4f": 99, "S 3p": 1}, "shares_of_the_lowest_empty_state_percent": {"Tl 6p": 53, "Ce 4f": 22, "S 3p": 14, "Sc 3d": 1, "the rest": 10}, "other_spins_edge_below_the_valence_band_top_eV": 0.85, "other_spins_edge_above_the_conduction_band_bottom_eV": 0.03, "top_and_bottom_have_opposite_spins": false}, "ground_state": {"method": "r²SCAN+rVV10", "program": "our DFT code", "energy_above_hull_meV_per_atom": 20, "magnetic_order": "ferromagnetic", "kind_of_order_is_decided_in_this_method": false}, "notes_on_the_results": {"notes": ["Part of Tl 6p lies far down, among the s bands, which pull its lower mark down to −13.4 eV, and can pull its centre too, which comes out at −6.03 eV, so neither is given as a value.", "Part of Ce 5d lies far down, among the s bands, which pull its lower mark down to −13.5 eV, and can pull its centre too, which comes out at −5.12 eV, so neither is given as a value.", "Part of Sc 3d lies far down, among the s bands, which pull its lower mark down to −10.2 eV, and can pull its centre too, which comes out at −3.91 eV, so neither is given as a value.", "The remaining notes are on the crystal's structure and ground state.", "The magnetic order is undecided, since the lowest states are too close to rank with confidence."]}, "run_times": {"this_property": ["Our DFT code, r²SCAN+rVV10 single point with density of states (12 atoms, 100 k-points, 800-point k-mesh for the density of states, spin-polarised): 1.9 min on 16 vCPUs (Intel Xeon)."]}}